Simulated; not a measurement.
{"formula": "V4AuGeN2", "space_group": "P-6m2", "property": "plasma frequency and Fermi velocity", "method": {"name": "r²SCAN", "program": "The DFT code and BoltzTraP2 26.3.1", "known_error": "In our tests on 28 metals, its plasma frequencies missed the measured ones by 13% in the median and were mostly too high, most of all in the magnets Fe and FeSn, at 1.7 and 2.6 times the measured."}, "notes": ["BoltzTraP2 interpolated the bands from 480 irreducible k-points. The sums over the Fermi surface are at 300 K, without spin–orbit coupling. The plasma frequency is Drude's, unscreened. All electrons are taken to have one mean free path λ, which isn't calculated. Correlations that make electrons heavier are left out.", "These are the figures of the magnetic order that is given, and can change much with that order.", "The remaining notes are on the crystal's structure and ground state.", "r²SCAN can give a metal moments that are too large, or that the real one lacks, and can choose the wrong order."], "values": {"plasma_frequency_eV": 2.84, "rms_fermi_velocity_1e5_m_per_s": 2.86, "resistivity_times_mean_free_path_1e-16_ohm_m2": 19.2, "lowest_plasma_frequency_eV": 1.88, "highest_plasma_frequency_eV": 3.21, "resistivity_times_mean_free_path_along_best_axis_1e-16_ohm_m2": 15.7, "resistivity_times_mean_free_path_along_worst_axis_1e-16_ohm_m2": 34.5, "spin_polarisation_of_current_percent": 42}, "structure": {"cell": {"a": 2.981, "c": 12.611}, "sites": [["V", "2g", 0, 0, 0.3399], ["V", "2h", "1/3", "2/3", 0.1761], ["Au", "1a", 0, 0, 0], ["Ge", "1d", "1/3", "2/3", 0.5], ["N", "2i", "2/3", "1/3", 0.2567]], "relaxed_in": "r²SCAN", "starting_structure": "a calculated one from the Open Quantum Materials Database"}, "ground_state": {"method": "r²SCAN", "program": "dft", "energy_above_hull_meV_per_atom": 77, "magnetic_order": "ferrimagnetic"}, "notes_on_the_results": {"notes": ["The plasma frequency is 3.21 eV in the ab plane and 1.88 along c, with a root mean square of 2.84.", "The resistivity times λ is 15.7 × 10⁻¹⁶ Ω m² in the ab plane and 34.5 along c, with a harmonic mean of 19.2.", "The mean plasma frequency is 2.39 eV for the majority spin and 1.52 eV for the minority spin, which add in squares. In these sums the two spins have 0.26 and 0.19 states per eV and atom, with root-mean-square velocities of 3.18 and 2.36 × 10⁵ m/s. With one relaxation time, the current's spin polarisation is 42%, in favour of the majority spin."]}, "run_times": {"this_property": ["r²SCAN single point with band energies, 5 runs (8 atoms, 1,156 k-points, spin-polarised): from 17 s (bands at 90 k-points) to 26 s (bands at 320 k-points) on 16 vCPUs (AMD EPYC), summing to 1.8 min.", "BoltzTraP2, band interpolation and Boltzmann transport, 3 runs (8 atoms, 14 bands): from 5 s (90 irreducible k-points) to 8 s (480 irreducible k-points) on 4 vCPUs (AMD EPYC), summing to 18 s.", "Together these used 30 vCPU-minutes."]}}